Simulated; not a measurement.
{"formula": "CdBe4Te5", "space_group": "I-4m2", "property": "surface energy and band edges", "of": {"face": "(1 1 10)", "termination": "Te, with CdBe4Te3 at 0.28 Å beneath it as cut"}, "method": {"name": "r²SCAN+rVV10 on a slab, with HSE06 for the band edges that are marked so", "program": "dft", "known_error": "In our tests on ten faces, ionisation energies were on average 0.4 eV off in HSE06 and 0.8 in r²SCAN, and up to 1.1 and 1.7 too low (MgO), and seven faces' affinities 0.3 and 0.4 eV off on average, and up to 0.9 and 1.2; the surface energy is untested."}, "notes": ["The band edges are the crystal's own, and leave out the face's states in the gap.", "The cut breaks 6.7 Be–Te (2.45 to 2.47 Å) and 1.7 Cd–Te (2.78 Å) bonds per nm², for the two new faces together.", "The slab is bare and stoichiometric. A learned potential (PET-OMat) chose its cut and starting positions, from which r²SCAN+rVV10 relaxed it, with its middle held. A reconstruction may have been missed.", "The remaining notes are on the crystal's structure and ground state.", "The gap in r²SCAN+rVV10 is typically 20 to 30% too narrow, by our tests.", "With spin–orbit coupling a gap in r²SCAN+rVV10 is usually too narrow, so it needn't be nearer the real one than the gap without."], "values": {"surface_energy_J_per_m2": 0.49, "ionisation_energy_eV": 5.21, "electron_affinity_eV": 3.12, "ionisation_energy_hse06_eV": 5.42, "electron_affinity_hse06_eV": 2.94, "gap_at_face_eV": 1.87, "empty_surface_states_below_conduction_bottom_eV": 0.23, "tensile_surface_stress_averaged_over_directions_N_per_m": 0.4, "outer_atoms_move_out_from_slab_middle_A": {"Te": 0.26}}, "structure": {"cell": {"a": 4.074, "c": 29.612}, "sites": [["Cd", "2a", 0, 0, 0], ["Be", "4e", 0, 0, 0.2033], ["Be", "4e", 0, 0, 0.3905], ["Te", "2c", 0, 0.5, 0.25], ["Te", "4f", 0, 0.5, 0.0637], ["Te", "4f", 0, 0.5, 0.6565]], "relaxed_in": "r²SCAN+rVV10", "starting_structure": "a calculated one, made by putting other elements into a structure from the Materials Project or the Crystallography Open Database and relaxing it with the learned potential PET-OMat", "slab": {"atoms": 80, "thickness_A": 16.5, "surface_cell": {"a": 5.76, "b": 20.66, "gamma": 90.0}}}, "ground_state": {"method": "r²SCAN+rVV10", "program": "dft", "energy_above_hull_meV_per_atom": 34, "magnetic_order": "none"}, "notes_on_the_results": {"notes": ["The values leave out spin–orbit coupling, which takes the crystal's gap from 2.10 to 1.85 eV, and can move both band edges."]}, "run_times": {"this_property": ["The learned potential PET-OMat, first guess at the structure, which DFT may not use (10 atoms): 21 s on 4 vCPUs (AMD EPYC).", "The learned potential PET-OMat, screening and relaxations of candidate slabs, 4 runs (at most 128 atoms): from 35 s (1 face) to 6.8 min (14 faces) on 16 vCPUs, summing to 10 min.", "r²SCAN+rVV10 relaxation in a fixed cell (50 atoms, 3 k-points, cell with vacuum, 4 steps): 2.4 min on 4 vCPUs (Intel Xeon Platinum 8488C).", "r²SCAN+rVV10 relaxation in a fixed cell (80 atoms, 3 k-points, cell with vacuum, 5 steps): 53 s on 16 vCPUs (AMD EPYC).", "r²SCAN+rVV10 single point, 7 runs: from 10 s (10 atoms, 60 k-points) to 2.0 min (10 atoms, 952 k-points) on 4 vCPUs, summing to 5.3 min.", "r²SCAN+rVV10 single point, 2 runs (cell with vacuum): 45 s (80 atoms, 4 k-points) and 2.5 min (50 atoms, 56 k-points) on 16 vCPUs (AMD EPYC).", "r²SCAN+rVV10 single point with band energies, 3 runs (cell with vacuum): from 49 s (40 atoms, 16 k-points, bands at 28 k-points) to 3.5 min (90 atoms, 5 k-points, bands at 15 k-points) on 16 vCPUs (AMD EPYC), summing to 6.3 min.", "r²SCAN+rVV10 single point with band energies (10 atoms, 49 k-points, bands at 1 k-point): 8 s on 4 vCPUs (AMD EPYC).", "HSE06 single point with band energies (10 atoms, 49 k-points, bands at 3 k-points): 20 s on 16 vCPUs (AMD EPYC).", "r²SCAN+rVV10 single point, 7 runs (cell with vacuum): from 17 s (50 atoms, 3 k-points) to 2.2 min (50 atoms, 56 k-points) on 16 vCPUs (AMD EPYC), summing to 5.0 min.", "r²SCAN+rVV10 single point, 2 runs (20 atoms, cell with vacuum): 16 s (9 k-points) and 36 s (16 k-points) on 4 vCPUs (AMD EPYC).", "HSE06 single point, 3 runs (cell with vacuum): from 28 s (20 atoms, 9 k-points) to 2.8 min (60 atoms, 3 k-points) on 16 vCPUs (AMD EPYC), summing to 5.7 min.", "r²SCAN+rVV10 relaxation in a fixed cell, 4 runs (cell with vacuum): from 15 s (20 atoms, 9 k-points, 6 steps) to 80 s (90 atoms, 4 k-points, 5 steps) on 16 vCPUs (AMD EPYC), summing to 2.8 min.", "r²SCAN+rVV10 single point with band energies (10 atoms, 25 k-points, bands at 1 k-point): 7 s on 4 vCPUs (Intel Xeon 6975P-C).", "Together these used 9.8 vCPU-hours.", "These runs were for 5 cuts of its faces together."]}}